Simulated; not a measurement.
{"formula": "Ag3TaS4", "space_group": "P-43m", "property": "point defect", "of": {"defect": "Ni on Ta's site"}, "method": {"name": "r²SCAN+rVV10 supercell at one k-point, searched from several starting structures in PBEsol, corrected for its size, and set against HSE06's band edges", "program": "VASP 6.6.1, with our DFT code for the band edges and the permittivity, and pydefect 0.10.1 for the correction", "known_error": "Twenty-nine levels of Ti to Cu, nearly all in tetrahedral semiconductors, were 0.2 eV from measured ones on average, but both in gaps of over 3.5 eV were 0.8 too high; formation energies were 0.5 eV off for Schottky and Frenkel pairs, nearly all in halides, and a like calculation of neutral oxygen vacancies was 0.8 eV off."}, "notes": ["Charges from +1 to −4 were calculated, in a supercell of 48 atoms whose images lie 10.4 Å apart. There, at one mean-value k-point, away from Γ, VASP relaxed 32 defect structures with PBEsol, and then, with r²SCAN+rVV10, the best at each charge that the defect held. A relaxation stops, often at its first step in the second functional, once it is predicted to gain under 4 meV more in the first or 8 meV in the second, and that gain is counted. One that runs out of steps may have up to 50 meV left. The size correction (after Kumagai and Oba) uses a static permittivity of 4.9.", "The remaining notes are on the crystal's structure and ground state.", "r²SCAN+rVV10 puts Cu's and Ag's filled d levels too high, so such a compound's gap is typically 0.6 to 1.1 eV too narrow, and can close."], "caution": "Some of these results are doubtful; see the notes after them.", "values": {"host_band_gap_eV": 2.78, "stable_charges": [1, 0, -1, -2, -3], "further_charges_may_be_stable": true, "transition_levels": [{"charges": "+1/0", "above_valence_band_eV": 0.15, "below_conduction_band_eV": 2.62}, {"charges": "0/-1", "above_valence_band_eV": 1.03, "below_conduction_band_eV": 1.75}, {"charges": "-1/-2", "above_valence_band_eV": 1.94, "below_conduction_band_eV": 0.84}, {"charges": "-2/-3", "above_valence_band_eV": 2.75, "below_conduction_band_eV": 0.03}], "formation_energy_with_fermi_level_at_valence_band_top_eV": {"+1": 2.64, "0": 2.8, "-1": 3.83, "-2": 5.77, "-3": 8.52}, "formation_energy_with_fermi_level_in_mid_gap_eV": 2.44, "growth_for_these_energies": {"favours_the_defect": "most", "chemical_potentials_from_elements_at_0_K_eV": {"Ni": -1.22, "Ta": -3.72}, "in_equilibrium_with": ["the phases into which the crystal would decompose, in its place", "solid Ag₂S from the Materials Project", "solid AgTaS₃ from the Materials Project", "solid AgS₂ (structure by analogy)", "solid NiS₂ from the Materials Project"]}, "unpaired_electrons": {"+1": 0, "0": null, "-1": 2, "-2": null, "-3": 2}, "capture_of_a_carrier": {"charge_before": 0, "captures": "electron", "zero_phonon_line_eV": 1.75, "relaxation_energy_eV": 0.14, "mean_phonon_energy_meV": 33, "huang_rhys_factor": 4.2, "classical_barrier_to_nonradiative_capture_eV": 4.64, "emission_peak_if_radiative_eV": 1.61, "emission_width_at_300_K_eV": 0.21}}, "structure": {"cell": {"a": 6.015}, "sites": [["Ag", "3c", 0, 0.5, 0.5], ["Ta", "1b", 0.5, 0.5, 0.5], ["S", "4e", 0.2762, 0.2762, 0.2762]], "relaxed_in": "r²SCAN+rVV10", "starting_structure": "a calculated one, made by putting other elements into a structure from the Materials Project or the Crystallography Open Database and relaxing it with the learned potential PET-OMat"}, "ground_state": {"method": "r²SCAN+rVV10", "program": "our DFT code", "energy_above_hull_meV_per_atom": 34, "magnetic_order": "none"}, "notes_on_the_results": {"notes": ["Aligned by the mean electrostatic potential, HSE06's valence-band top lies 0.41 eV below r²SCAN+rVV10's, and its conduction-band bottom 0.36 eV above r²SCAN+rVV10's, whose gap is 2.01 eV with the supercell's settings. These values leave out spin–orbit coupling, which narrows the ground state's gap by 0.05 eV. Unless it is said below, a deep level stays put while those edges move, so its depth changes by that edge's shift.", "At a charge of −3, with two unpaired electrons and 65% of the atoms' spin on one Ni, it has 3 S at 2.28 Å and 3 Ag at 2.63 Å, where Ta had 4 S at 2.33 Å (of which 1 S is now 4.24 Å away), and lies 0.7 Å off the site, and one S atom has moved 1.2 Å away from the defect's site. At a charge of −2, with three unpaired electrons and 51% of the atoms' spin on one Ni, it has 3 S at 2.23 Å, where Ta had 4 S at 2.33 Å (of which 1 S is now 3.98 Å away), and lies 0.5 Å off the site, and one S atom has moved 1.1 Å away from the defect's site. At a charge of −1, with two unpaired electrons and 62% of the atoms' spin on one Ni, it has 4 S at 2.25 to 2.28 Å, where Ta had 4 S at 2.33 Å. At a charge of 0, with one unpaired electron and 59% of the atoms' spin on one Ni, it has 4 S at 2.22 Å, where Ta had 4 S at 2.33 Å. At a charge of +1, it has 4 S at 2.21 Å, where Ta had 4 S at 2.33 Å.", "These energies put the crystal 34 meV per atom above its competing phases of other formulas, so it is taken as level with them, which narrows the chemical potentials' range or fixes them.", "At a charge of 0 the defect can capture an electron from the conduction-band bottom, which frees 1.75 eV. The atoms then move, by 1.7 amu^½ Å in mass-weighted distance, and give 0.14 eV to phonons, so the emission peaks at 1.61 eV. Of that relaxation, 0.03 eV is the correction for the cell's size, mostly for the ions' polarisation beyond it. The motion and its forces are only those within the cell. By the forces that set off that motion, the phonons' mean energy is 33 meV, and so the Huang–Rhys factor is 4.2. That makes the band 0.16 eV wide at half its height in the cold, and 0.21 eV at 300 K. The two states' parabolas cross 4.6 eV up, which is the classical barrier to capture without light. Any error in HSE06's gap passes into these energies. Stiff modes rule the phonons' mean energy, so the Huang–Rhys factor is a lower bound. This isn't the light of a transition within Ni's own d or f shells, which wasn't calculated. In our tests in GaN, this method's emission peaks were 0.15 to 0.9 eV too low.", "Where Ni has a partly filled d or f shell, its levels are less sure, since r²SCAN misplaces such a shell. The spin isn't settled, since with three unpaired electrons the charge of 0 lies only about 0.12 eV higher than with one; and with one unpaired electron the charge of −2 lies only about 0.05 eV higher than with three. At a charge of −4 a state with three unpaired electrons lay lowest in PBEsol, but had some of its charge in a band. So the one that was kept, with one unpaired electron, may be an excited state, and that charge more stable than it seems. That near the conduction-band bottom, and at so high a charge, (−2/−3) may not lie in the gap at all, given the error of the correction for the cell's size.", "With the Fermi level at the valence-band top, the formation energy is 12.68 eV at a charge of −4. By these runs that charge is never stable, and in a larger cell the defect may not keep it.", "The size correction reaches 2.8 eV, so the energy at a charge of −3 is less sure. The level (+1/0) lies inside r²SCAN's own valence band, and would leave the gap if it moved with that edge to HSE06's. The level (−2/−3) lies inside r²SCAN's own conduction band, and would leave the gap if it moved with that edge to HSE06's. Only the nearest neighbours are listed, so longer bonds may be left out. HSE06 often makes so wide a gap too narrow, by a few tenths of an eV or, in the widest, by over 2 eV, so levels may lie further from one edge or both than is given, and one just inside the true gap may be missed. The edges' error also passes into the formation energies of charged states, and of those with a shallow or localised carrier."]}, "run_times": {"this_property": ["Our DFT code, r²SCAN single point, 2 runs (8 atoms): 7 s (54 k-points) and 8 s (256 k-points) on 4 vCPUs (AMD EPYC).", "Our DFT code, r²SCAN single point with band energies, 3 runs (8 atoms, 54 k-points): from 7 s (bands at 6 k-points) to 11 s (bands at 4 k-points) on 4 vCPUs, summing to 26 s.", "Our DFT code, HSE06 single point with band energies (8 atoms, 54 k-points, bands at 2 k-points): 42 s on 16 vCPUs (AMD EPYC).", "Our DFT code, r²SCAN single point with band energies (8 atoms, 5×5×5 k-mesh, bands at 4 k-points): 6 s on 4 vCPUs (AMD EPYC).", "Our DFT code, r²SCAN DFPT Γ-point phonons, permittivity and Born charges with their ground state (8 atoms, 5×5×5 k-mesh, further k-points of its own for the field's response): 24 s on 16 vCPUs (AMD EPYC).", "pydefect, finite-size charge corrections, 40 runs: 2 to 3 s each on 4 vCPUs, summing to 88 s.", "Its runs, timed or not, include those on the perfect crystal, and any on an element, but not those behind its hull of competing phases."]}}